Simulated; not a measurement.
{"formula": "Mo2P3", "space_group": "P-6m2", "property": "orbital make-up of the electronic states", "method": {"name": "r²SCAN, with Löwdin's projections of the states", "program": "our DFT code", "known_error": "In our tests on 61 crystals, our DFT code and VASP agreed within 0.05 eV on a centre and 1 point on a share nine times in ten, but another choice of orbitals often changes a share by 10 to 60% of itself, and typically moves a centre by 0.1 eV, or by 0.3 for an early metal's d and 0.7 for a metal's p."}, "notes": ["Our DFT code projects the states on free atoms' orbitals, made orthogonal by Löwdin's method, and our own script averages over energy, so counts and shares are approximate.", "A shell's centre is the mean energy of the middle 80% of its filled states, over all its element's atoms, and its marks are the means around their 10% and 90% points. Its count includes its share of the bonds, so a formally empty shell has one too.", "Energies are from the Fermi level, and states are counted down to −17 eV. A shell may have gaps between its marks, so its centre is a mean and needn't be a level. Weight in a distant band can pull a mark far out, and the centre too.", "Densities of states are of both spins, and are converged to about 5%, except beside narrow peaks and in dips. Those at the Fermi level are averaged over about 0.1 eV, so beside a steep edge they take in its tail.", "The rest of the states lies in shells that aren't named, such as most elements' outer s, or in no orbital, as between the atoms. Most metals' empty p shells aren't projected on, so their neighbours' counts and shares take in part of that weight."], "caution": "The crystal's structure or ground state is in some doubt; see the notes after the results.", "structure": {"cell": {"a": 3.313, "c": 8.195}, "sites": [["Mo", "2g", 0, 0, 0.1901], ["P", "1c", "1/3", "2/3", 0], ["P", "2h", "1/3", "2/3", 0.3675]], "relaxed_in": "r²SCAN", "starting_structure": "a calculated one from the Open Quantum Materials Database"}, "values": {"filled_shells": {"Mo 4d": {"electrons_per_atom": 5.5, "centre_eV": -3.61, "lower_mark_eV": -8.1, "upper_mark_eV": -1.3}, "P 3p": {"electrons_per_atom": 3.4, "centre_eV": -4.79, "lower_mark_eV": -8.1, "upper_mark_eV": -2.3}}, "states_at_the_fermi_level_per_eV_per_atom": 0.18, "mean_states_per_eV_per_atom_in_ranges_from_the_fermi_level": {"−1.5 to 0 eV": 0.22, "−0.3 to 0 eV": 0.13, "0 to 0.3 eV": 0.28, "0 to 1.5 eV": 0.59}, "shares_at_the_fermi_level_percent": {"Mo 4d": 76, "P 3p": 13, "the rest": 11}, "states_at_the_fermi_level_per_eV_per_atom_of_its_element": {"Mo 4d": 0.35, "P 3p": 0.04}}, "ground_state": {"method": "r²SCAN", "program": "our DFT code", "energy_above_hull_meV_per_atom": 10, "magnetic_order": "none"}, "notes_on_the_results": {"notes": ["Within 1.5 eV of the Fermi level the density of states, per eV and atom and averaged over about 0.1 eV, is highest (1.48) at the upper end of that range. Within 1.5 eV of the Fermi level it is lowest (0.12) at −0.35 eV.", "The remaining notes are on the crystal's structure and ground state.", "Learned potentials relaxed some other structures of this formula and put them higher, and DFT didn't calculate them, so one may still be lower."]}, "run_times": {"this_property": ["Our DFT code, r²SCAN single point with density of states (5 atoms, 720 k-points, 4,232-point k-mesh for the density of states): 25 s on 4 vCPUs (AMD EPYC)."]}}